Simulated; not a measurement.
{"material": "amorphous SiO₂/largely crystalline HfO₂ with an oxide layer of 75% Ba and 25% Nb", "family": "dipole layers between amorphous silica and largely crystalline hafnia", "design": {"dopant": "Nb", "codopant": "Ba", "share": 75}, "added_cations_1e14_per_cm2": {"Ba": 5.44, "Nb": 1.81}, "method": "Learned potentials made this structure. NEP89 quenched the two films, and PET-MAD relaxed them, and then, with every mass set to 25 u, melted the middle of the stack at 5000 K, held it at 3200 K for 4.5 ps, cooled it to 1400 K in 9 ps and then to 100 K, and relaxed it. r²SCAN at 500 eV (PAW, Γ point, dipole correction) then relaxed it for up to 12 steps, towards 0.12 eV/Å. Atoms tagged 0 stayed where the potentials put them, and those tagged 2 moved as one body. The undoped stacks' and crystalline oxides' values were calculated beforehand in the DFT code, with the same PAW files. A threshold shift is the vacuum step of a blank, which is the same stack with a layer of HfO₂, less this stack's.", "check_against_measurements": "This method missed its check: for six elements, differences between mean shifts were 0.32 V off, where 0.25 was allowed and predicting no change gives 0.44. That supports a large change's direction, and not its size. The other quantities are unchecked. No measured shift was compared for Ba. No measured shift was compared for Nb.", "limits": "There is no silicon channel, gate metal or fixed charge, and the layer was put at the interface by hand. The potentials have no explicit long-range electrostatics. PET-MAD's energies favour large dipoles more than r²SCAN's do, so it probably exaggerates differences between layers. The slab's free faces can set its gap. The melt's height is fixed by an assumed volume for each oxide, which the added thickness mostly repeats.", "note": "This is one small glass. Its step scatters from glass to glass by 0.6 to 1.2 V, depending on the layer, so only the mean of many is a prediction. A state's shares are as the DFT code divides it among the atoms, and another division would give other shares.", "zero_of_the_shifts": "The blank only adds HfO₂ to HfO₂, which should shift nothing, yet its vacuum step lies 0.26 ± 0.05 V from that of the stack with no layer, for an unknown cause. So the zero of these shifts is unsure by about that much, and those from the blank were mostly more negative than the measured ones.", "threshold_shift_of_all_cells_V": {"mean": -1.18, "standard_error": 0.075, "cells": 127, "mean_from_the_stack_with_no_layer": -0.92}, "r2SCAN": {"vacuum_step_hafnia_less_silica_eV": -1.454, "slab_gap_eV": 3.426, "highest_filled_state_shares": {"O": 0.94, "Si": 0.03, "Hf": 0.0, "Ba": 0.02, "Nb": 0.0}, "lowest_empty_state_shares": {"O": 0.34, "Si": 0.0, "Hf": 0.11, "Ba": 0.01, "Nb": 0.53}, "threshold_shift_V": -0.163, "largest_force_left_eV_per_angstrom": 0.072, "dopants": {"Ba": {"effective_coordination_number": 5.97, "oxygen_bond_angstrom": 2.763, "share_of_its_oxygens_on_Si": 0.41, "share_of_its_oxygens_on_Hf": 0.52}, "Nb": {"effective_coordination_number": 4.18, "oxygen_bond_angstrom": 1.9, "share_of_its_oxygens_on_Si": 0.25, "share_of_its_oxygens_on_Hf": 0.38}}, "Si_O_Si_bridges": 44, "oxygens_on_one_Si": 8, "O_O_bonds": 0}, "structure_from_the_learned_potentials": {"cell_angstrom": [10.5, 10.5, 30.0], "elements": "O O O O Si O Si O O O O O Si O O Si Si Si O Si Si O O O Si O Si O O Si O O O Si O O O O O Si Si O O Si O O O O O Si Si O O O O O O Si Si O Si O O O Si Si O O Si O O Si O O Hf Hf O O O O O O O O O Hf Hf O Hf O Hf Hf Hf Hf O O Hf O Hf O O O O O O O O Hf Hf O Hf Hf Hf O O O Hf O O O O O O Hf O Hf O O O O O O Hf Hf O O O Hf O O O O Hf Hf Ba Ba O O O Ba O O Ba O O O Ba O O Ba Nb O Nb", "tags": "1011000011011110101110010000111011011111000100010111010000001110010100101121121211222112121112222122121112122222112222212112111112122121111222121111111111111111111", "positions_angstrom": [[3.882, 8.596, 10.092], [8.443, 6.073, 7.934], [7.083, 6.913, 12.535], [5.029, 10.333, 11.734], [9.724, 2.888, 8.416], [2.887, 0.908, 8.12], [4.263, 3.494, 7.088], [10.034, 6.24, 5.924], [0.815, 9.227, 10.208], [10.407, 10.396, 12.506], [4.219, 4.968, 6.421], [9.16, 6.394, 10.506], [3.637, 1.747, 9.288], [5.435, 6.53, 10.375], [0.783, 5.307, 11.643], [7.697, 0.242, 5.945], [2.852, 2.395, 12.236], [8.454, 5.959, 6.301], [6.874, 1.755, 11.162], [2.355, 5.395, 12.11], [5.56, 6.533, 12.014], [3.634, 6.554, 8.283], [2.22, 6.694, 6.118], [2.924, 3.938, 11.774], [1.938, 1.7, 7.034], [7.77, 4.581, 5.711], [6.352, 8.117, 6.205], [4.83, 7.526, 6.061], [7.707, 4.2, 10.071], [5.929, 0.53, 10.566], [8.95, 2.913, 12.122], [3.028, 2.708, 6.332], [8.914, 8.796, 9.079], [8.759, 5.324, 9.369], [8.655, 2.882, 7.228], [9.087, 1.984, 9.627], [4.715, 7.913, 12.542], [2.417, 5.897, 13.635], [2.972, 1.639, 10.739], [8.158, 2.743, 10.726], [7.491, 9.409, 8.588], [9.236, 10.458, 5.502], [0.541, 7.594, 8.019], [0.832, 9.261, 11.845], [6.641, 9.567, 5.473], [3.904, 3.24, 8.68], [10.012, 4.357, 9.05], [6.898, 9.85, 10.037], [6.643, 8.289, 7.788], [3.941, 6.967, 9.822], [7.9, 6.198, 13.808], [2.439, 9.312, 12.243], [7.672, 0.173, 7.58], [0.04, 7.844, 12.247], [0.144, 10.117, 7.787], [0.609, 8.67, 5.618], [5.844, 3.1, 6.917], [0.024, 8.908, 8.867], [0.727, 7.261, 6.419], [7.322, 1.73, 5.393], [10.084, 6.312, 11.858], [4.0, 2.035, 13.264], [2.915, 6.383, 10.911], [1.306, 0.767, 5.862], [0.179, 10.134, 6.156], [3.945, 9.067, 11.66], [0.671, 2.4, 7.834], [9.249, 5.642, 13.084], [3.73, 6.478, 6.685], [7.495, 7.1, 5.659], [5.111, 1.072, 9.33], [7.357, 3.101, 6.3], [4.84, 7.152, 18.855], [3.16, 5.04, 17.067], [7.428, 7.152, 24.179], [0.988, 3.506, 20.412], [7.418, 7.792, 18.657], [8.576, 1.902, 24.606], [6.484, 8.364, 16.193], [8.902, 3.653, 22.794], [2.27, 7.155, 18.857], [10.244, 8.941, 21.005], [3.325, 5.398, 24.604], [0.928, 3.649, 22.601], [0.889, 8.901, 24.559], [1.051, 0.298, 20.522], [6.626, 9.988, 17.328], [8.577, 8.9, 24.607], [6.22, 3.81, 20.358], [6.176, 3.654, 22.594], [3.538, 8.74, 19.099], [6.127, 0.022, 20.494], [0.972, 7.099, 20.424], [7.428, 3.652, 24.18], [3.331, 8.905, 24.603], [6.135, 8.903, 24.548], [4.767, 8.904, 23.073], [4.994, 5.492, 20.915], [10.019, 8.902, 23.084], [3.33, 1.902, 24.603], [4.882, 3.833, 18.892], [3.647, 3.652, 22.786], [7.579, 0.246, 19.122], [2.228, 5.11, 20.313], [8.808, 5.666, 17.198], [3.652, 7.152, 22.794], [0.446, 0.445, 15.932], [4.767, 1.904, 23.073], [7.431, 0.15, 24.18], [0.886, 1.903, 24.561], [10.019, 1.903, 23.086], [2.181, 3.65, 24.184], [8.847, 9.048, 19.481], [4.868, 8.897, 20.884], [8.9, 7.155, 22.788], [6.131, 5.403, 24.551], [2.181, 7.152, 24.184], [6.178, 7.15, 22.592], [0.93, 7.155, 22.6], [7.786, 3.5, 19.147], [3.651, 0.155, 22.787], [2.211, 9.092, 20.516], [5.452, 1.892, 20.856], [2.185, 0.151, 24.185], [7.482, 5.613, 20.445], [6.282, 7.202, 20.404], [0.017, 10.331, 18.827], [2.449, 9.652, 17.577], [10.286, 1.864, 21.009], [0.883, 5.406, 24.552], [2.146, 1.86, 19.871], [8.573, 5.405, 24.603], [4.764, 5.401, 23.075], [3.651, 5.469, 18.919], [6.135, 1.905, 24.547], [7.441, 8.908, 20.929], [0.023, 3.847, 18.716], [9.003, 5.164, 19.132], [10.253, 5.358, 20.915], [8.904, 0.152, 22.794], [0.929, 0.151, 22.604], [6.178, 0.151, 22.594], [8.383, 7.538, 16.649], [10.015, 5.405, 23.079], [4.565, 6.412, 15.117], [0.859, 5.407, 15.705], [7.063, 5.215, 14.72], [9.943, 7.242, 19.132], [0.084, 7.935, 16.346], [8.905, 2.136, 17.043], [8.469, 7.477, 14.642], [5.034, 10.18, 18.646], [6.211, 2.887, 13.754], [6.305, 1.138, 16.432], [5.1, 5.265, 12.814], [1.356, 2.096, 12.809], [8.044, 9.438, 12.978], [8.563, 1.091, 14.18], [8.756, 9.497, 17.245], [3.825, 1.944, 17.593], [0.589, 9.596, 17.058], [10.218, 3.131, 14.848], [10.048, 1.975, 13.466]]}, "structure_after_r2SCAN": {"cell_angstrom": [10.5, 10.5, 30.0], "elements": "O O O O Si O Si O O O O O Si O O Si Si Si O Si Si O O O Si O Si O O Si O O O Si O O O O O Si Si O O Si O O O O O Si Si O O O O O O Si Si O Si O O O Si Si O O Si O O Si O O Hf Hf O O O O O O O O O Hf Hf O Hf O Hf Hf Hf Hf O O Hf O Hf O O O O O O O O Hf Hf O Hf Hf Hf O O O Hf O O O O O O Hf O Hf O O O O O O Hf Hf O O O Hf O O O O Hf Hf Ba Ba O O O Ba O O Ba O O O Ba O O Ba Nb O Nb", "tags": "1011000011011110101110010000111011011111000100010111010000001110010100101121121211222112121112222122121112122222112222212112111112122121111222121111111111111111111", "positions_angstrom": [[3.895, 8.672, 10.024], [8.443, 6.073, 7.934], [7.143, 6.936, 12.335], [5.015, 10.427, 11.69], [9.724, 2.888, 8.416], [2.887, 0.908, 8.12], [4.263, 3.494, 7.088], [10.034, 6.24, 5.924], [0.836, 9.233, 10.189], [10.426, 10.396, 12.482], [4.219, 4.968, 6.421], [9.22, 6.43, 10.45], [3.637, 1.753, 9.283], [5.472, 6.606, 10.253], [0.841, 5.31, 11.548], [7.697, 0.242, 5.945], [2.824, 2.456, 12.226], [8.454, 5.959, 6.301], [6.874, 1.789, 11.088], [2.407, 5.43, 12.02], [5.607, 6.602, 11.88], [3.634, 6.554, 8.283], [2.22, 6.694, 6.118], [2.994, 3.977, 11.701], [1.938, 1.7, 7.034], [7.77, 4.581, 5.711], [6.352, 8.117, 6.205], [4.83, 7.526, 6.061], [7.715, 4.227, 10.062], [5.929, 0.575, 10.509], [8.964, 2.927, 12.089], [3.028, 2.708, 6.332], [8.913, 8.809, 9.094], [8.771, 5.334, 9.36], [8.655, 2.882, 7.228], [9.087, 1.98, 9.61], [4.789, 7.989, 12.426], [2.448, 5.974, 13.53], [3.014, 1.653, 10.753], [8.187, 2.766, 10.711], [7.491, 9.409, 8.588], [9.236, 10.458, 5.502], [0.541, 7.594, 8.019], [0.858, 9.281, 11.826], [6.641, 9.567, 5.473], [3.904, 3.24, 8.68], [10.012, 4.357, 9.05], [6.877, 9.859, 10.024], [6.643, 8.289, 7.788], [3.964, 7.043, 9.771], [7.925, 6.266, 13.642], [2.473, 9.362, 12.206], [7.672, 0.173, 7.58], [0.149, 7.826, 12.22], [0.144, 10.117, 7.787], [0.609, 8.67, 5.618], [5.844, 3.1, 6.917], [0.024, 8.908, 8.867], [0.727, 7.261, 6.419], [7.322, 1.73, 5.393], [10.157, 6.33, 11.781], [3.878, 2.124, 13.366], [2.953, 6.457, 10.864], [1.306, 0.767, 5.862], [0.179, 10.134, 6.156], [3.963, 9.141, 11.592], [0.671, 2.4, 7.834], [9.309, 5.682, 13.01], [3.73, 6.478, 6.685], [7.495, 7.1, 5.659], [5.112, 1.077, 9.261], [7.357, 3.101, 6.3], [4.661, 7.754, 18.308], [2.936, 5.435, 16.72], [7.242, 7.81, 23.672], [0.855, 4.13, 19.932], [7.216, 8.501, 18.169], [8.39, 2.561, 24.1], [6.522, 8.981, 15.615], [8.716, 4.312, 22.287], [2.098, 7.758, 18.381], [10.074, 9.608, 20.502], [3.139, 6.057, 24.098], [0.742, 4.308, 22.094], [0.703, 9.56, 24.053], [0.904, 0.956, 20.021], [6.507, 10.569, 16.81], [8.391, 9.559, 24.1], [6.03, 4.444, 19.897], [5.99, 4.313, 22.088], [3.366, 9.355, 18.586], [5.926, 0.675, 19.967], [0.783, 7.774, 19.919], [7.242, 4.311, 23.674], [3.145, 9.564, 24.096], [5.949, 9.562, 24.041], [4.581, 9.563, 22.567], [4.79, 6.147, 20.408], [9.833, 9.561, 22.578], [3.144, 2.561, 24.096], [4.782, 4.466, 18.382], [3.461, 4.311, 22.279], [7.402, 0.908, 18.619], [2.061, 5.743, 19.885], [8.585, 6.227, 16.854], [3.466, 7.811, 22.287], [0.395, 0.934, 15.297], [4.581, 2.563, 22.567], [7.245, 0.81, 23.673], [0.7, 2.562, 24.055], [9.833, 2.562, 22.579], [1.995, 4.309, 23.677], [8.675, 9.735, 19.015], [4.672, 9.536, 20.366], [8.714, 7.814, 22.282], [5.945, 6.062, 24.044], [1.995, 7.811, 23.678], [5.992, 7.809, 22.086], [0.744, 7.814, 22.093], [7.663, 4.077, 18.83], [3.465, 0.814, 22.28], [2.032, 9.731, 19.998], [5.247, 2.531, 20.364], [1.999, 0.81, 23.679], [7.272, 6.282, 19.958], [6.089, 7.869, 19.887], [-0.123, 11.027, 18.322], [2.277, 10.272, 17.098], [10.119, 2.509, 20.498], [0.697, 6.065, 24.045], [2.002, 2.514, 19.39], [8.387, 6.064, 24.097], [4.578, 6.06, 22.569], [3.48, 6.055, 18.505], [5.949, 2.564, 24.04], [7.249, 9.58, 20.438], [-0.13, 4.477, 18.252], [8.826, 5.757, 18.747], [10.084, 6.036, 20.431], [8.718, 0.811, 22.288], [0.743, 0.81, 22.098], [5.992, 0.81, 22.087], [8.336, 8.111, 16.296], [9.829, 6.064, 22.573], [4.577, 6.608, 14.911], [0.647, 5.79, 15.387], [7.074, 5.303, 14.551], [9.744, 7.922, 18.625], [-0.014, 8.504, 15.934], [8.713, 2.721, 16.868], [8.468, 7.606, 14.382], [4.89, 10.756, 18.107], [6.215, 3.0, 13.579], [6.126, 1.761, 16.01], [5.092, 5.362, 12.684], [1.294, 2.224, 12.716], [7.979, 9.579, 12.772], [8.453, 1.204, 14.083], [8.678, 10.126, 16.803], [3.672, 2.596, 16.904], [0.432, 10.186, 16.566], [10.106, 3.399, 14.725], [10.051, 2.027, 13.54]]}, "run_times": ["melt and quench of 2 cells with the learned potential PET-MAD, 64 runs (163 atoms): 2,901 to 10,385 s each on 4 vCPUs (AMD EPYC, Intel Xeon).", "r²SCAN relaxation, 127 runs (163 atoms): 127 to 1,508 s each on 16 vCPUs (AMD EPYC, Intel Xeon).", "HSE06 single point, 4 runs (163 atoms): 476 to 915 s each on 16 vCPUs (AMD EPYC, Intel Xeon)."]}